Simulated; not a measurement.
{"formula": "SrMgIn2", "space_group": "P4/mmm", "property": "plasma frequency and Fermi velocity", "method": {"name": "r²SCAN", "program": "The DFT code and BoltzTraP2 26.3.1", "known_error": "In our tests on 28 metals, its plasma frequencies missed the measured ones by 13% in the median and were mostly too high, most of all in the magnets Fe and FeSn, at 1.7 and 2.6 times the measured."}, "notes": ["BoltzTraP2 interpolated the bands from 450 irreducible k-points. The sums over the Fermi surface are at 300 K, without spin–orbit coupling. The plasma frequency is Drude's, unscreened. All electrons are taken to have one mean free path λ, which isn't calculated. Correlations that make electrons heavier are left out."], "structure": {"cell": {"a": 3.758, "c": 7.751}, "sites": [["Sr", "1a", 0, 0, 0], ["Mg", "1b", 0, 0, 0.5], ["In", "2h", 0.5, 0.5, 0.2957]], "relaxed_in": "r²SCAN", "starting_structure": "a calculated one from the Alexandria database"}, "values": {"plasma_frequency_eV": 5.98, "rms_fermi_velocity_1e5_m_per_s": 11.0, "resistivity_times_mean_free_path_1e-16_ohm_m2": 16.0, "lowest_plasma_frequency_eV": 4.01, "highest_plasma_frequency_eV": 6.76, "resistivity_times_mean_free_path_along_best_axis_1e-16_ohm_m2": 13.1, "resistivity_times_mean_free_path_along_worst_axis_1e-16_ohm_m2": 29.0}, "ground_state": {"method": "r²SCAN", "program": "dft", "energy_above_hull_meV_per_atom": 91, "magnetic_order": "none"}, "notes_on_the_results": {"notes": ["The plasma frequency is 6.76 eV in the ab plane and 4.01 along c, with a root mean square of 5.98. On their own k-mesh, these sums have 0.31 states per eV and atom at the Fermi level.", "The resistivity times λ is 13.1 × 10⁻¹⁶ Ω m² in the ab plane and 29.0 along c, with a harmonic mean of 16.0.", "The remaining notes are on the crystal's structure and ground state.", "Another structure of this formula, one from Alexandria in space group Pnma, lies 65 meV per atom below the crystal."]}, "run_times": {"this_property": ["r²SCAN single point with band energies, 5 runs (4 atoms, 384 k-points): from 8 s (bands at 75 k-points) to 25 s (bands at 320 k-points) on 4 vCPUs, summing to 66 s.", "BoltzTraP2, band interpolation and Boltzmann transport, 3 runs (4 atoms, 5 bands): from 9 s (75 irreducible k-points) to 13 s (450 irreducible k-points) on 4 vCPUs (AMD EPYC), summing to 34 s.", "Together these used 6.7 vCPU-minutes."]}}